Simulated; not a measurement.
{"formula": "Y6GaSb2", "space_group": "P-62m", "property": "plasma frequency and Fermi velocity", "method": {"name": "r²SCAN+rVV10", "program": "The DFT code and BoltzTraP2 26.3.1", "known_error": "In our tests on 28 metals, its plasma frequencies missed the measured ones by 13% in the median and were mostly too high, most of all in the magnets Fe and FeSn, at 1.7 and 2.6 times the measured."}, "notes": ["BoltzTraP2 interpolated the bands from 209 irreducible k-points. The sums over the Fermi surface are at 300 K, without spin–orbit coupling. The plasma frequency is Drude's, unscreened. All electrons are taken to have one mean free path λ, which isn't calculated. Correlations that make electrons heavier are left out.", "These are the figures of the magnetic order that is given, and can change much with that order.", "The remaining notes are on the crystal's structure and ground state.", "r²SCAN+rVV10 can give a metal moments that are too large, or that the real one lacks, and can choose the wrong order."], "structure": {"cell": {"a": 8.138, "c": 4.34}, "sites": [["Y", "3f", 0.408, 0, 0], ["Y", "3g", 0.7565, 0, 0.5], ["Ga", "1a", 0, 0, 0], ["Sb", "2d", "1/3", "2/3", 0.5]], "relaxed_in": "r²SCAN+rVV10", "starting_structure": "a calculated one from the Alexandria database"}, "values": {"plasma_frequency_eV": 1.68, "rms_fermi_velocity_1e5_m_per_s": 1.89, "resistivity_times_mean_free_path_1e-16_ohm_m2": 40.4, "lowest_plasma_frequency_eV": 1.21, "highest_plasma_frequency_eV": 2.35, "resistivity_times_mean_free_path_along_best_axis_1e-16_ohm_m2": 23.9, "resistivity_times_mean_free_path_along_worst_axis_1e-16_ohm_m2": 61.8, "spin_polarisation_of_current_percent": 12}, "ground_state": {"method": "r²SCAN+rVV10", "program": "dft", "energy_above_hull_meV_per_atom": 0, "magnetic_order": "ferromagnetic"}, "notes_on_the_results": {"notes": ["The plasma frequency is 1.21 eV in the ab plane and 2.35 along c, with a root mean square of 1.68.", "The resistivity times λ is 61.8 × 10⁻¹⁶ Ω m² in the ab plane and 23.9 along c, with a harmonic mean of 40.4.", "The mean plasma frequency is 1.26 eV for the majority spin and 1.11 eV for the minority spin, which add in squares. In these sums the two spins have 0.16 and 0.68 states per eV and atom, with root-mean-square velocities of 3.28 and 1.39 × 10⁵ m/s. With one relaxation time, the current's spin polarisation is 12%, in favour of the majority spin."]}, "run_times": {"this_property": ["r²SCAN+rVV10 single point with band energies, 5 runs (9 atoms, 432 k-points, spin-polarised): from 22 s (bands at 42 k-points) to 79 s (bands at 320 k-points) on 16 vCPUs, summing to 3.4 min.", "BoltzTraP2, band interpolation and Boltzmann transport, 3 runs (9 atoms, 11 bands): from 4 s (80 irreducible k-points) to 5 s (42 irreducible k-points) on 4 vCPUs (AMD EPYC), summing to 13 s.", "Together these used 54 vCPU-minutes."]}}